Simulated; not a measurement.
{"formula": "Sc6GeSb2Se3", "space_group": "C2/m", "property": "orbital make-up of the electronic states", "method": {"name": "r²SCAN, with Löwdin's projections of the states", "program": "our DFT code", "known_error": "In our tests on 61 crystals, our DFT code and VASP agreed within 0.05 eV on a centre and 1 point on a share nine times in ten, but another choice of orbitals often changes a share by 10 to 60% of itself, and typically moves a centre by 0.1 eV, or by 0.3 for an early metal's d and 0.7 for a metal's p."}, "notes": ["Our DFT code projects the states on free atoms' orbitals, made orthogonal by Löwdin's method, and our own script averages over energy, so counts and shares are approximate.", "A shell's centre is the mean energy of the middle 80% of its filled states, over all its element's atoms, and its marks are the means around their 10% and 90% points. Its count includes its share of the bonds, so a formally empty shell has one too.", "Energies are from the Fermi level, and states are counted down to −17 eV. A shell may have gaps between its marks, so its centre is a mean and needn't be a level. Weight in a distant band can pull a mark far out, and the centre too.", "Densities of states are of both spins, and are converged to about 5%, except beside narrow peaks and in dips. Those at the Fermi level are averaged over about 0.1 eV, so beside a steep edge they take in its tail.", "The rest of the states lies in shells that aren't named, such as most elements' outer s, or in no orbital, as between the atoms. Most metals' empty p shells aren't projected on, so their neighbours' counts and shares take in part of that weight.", "The d shell of Sc is wide enough to take in part of the neighbours' states, so its weight in the filled states and at the Fermi level can be too high.", "These states are calculated without spin–orbit coupling, which would split Sb 5p and Se 4p."], "structure": {"cell": {"a": 17.381, "b": 3.963, "c": 7.984, "beta": 103.39}, "sites": [["Sc", "4i", 0.1585, 0, 0.0717], ["Sc", "4i", 0.1614, 0, 0.5899], ["Sc", "4i", 0.4979, 0, 0.2333], ["Ge", "2a", 0, 0, 0], ["Sb", "4i", 0.3323, 0, 0.6652], ["Se", "2c", 0, 0, 0.5], ["Se", "4i", 0.3322, 0, 0.1649]], "relaxed_in": "r²SCAN", "starting_structure": "a calculated one from the Alexandria database"}, "values": {"filled_shells": {"Sc 3d": {"electrons_per_atom": 1.8, "centre_eV": -2.88, "lower_mark_eV": -7.3, "upper_mark_eV": -0.5}, "Ge 4s": {"electrons_per_atom": 1.4, "centre_eV": -8.68, "lower_mark_eV": -9.0, "upper_mark_eV": -7.3}, "Ge 4p": {"electrons_per_atom": 3.4, "centre_eV": -2.2, "lower_mark_eV": -4.2, "upper_mark_eV": -1.3}, "Sb 5s": {"electrons_per_atom": 1.6, "centre_eV": -10.01, "lower_mark_eV": -10.6, "upper_mark_eV": -8.4}, "Sb 5p": {"electrons_per_atom": 4.0, "centre_eV": -3.01, "lower_mark_eV": -5.0, "upper_mark_eV": -1.7}, "Se 4p": {"electrons_per_atom": 4.8, "centre_eV": -4.83, "lower_mark_eV": -5.9, "upper_mark_eV": -3.3}}, "states_at_the_fermi_level_per_eV_per_atom": 0.35, "mean_states_per_eV_per_atom_in_ranges_from_the_fermi_level": {"−1.5 to 0 eV": 0.23, "−0.3 to 0 eV": 0.29, "0 to 0.3 eV": 0.42, "0 to 1.5 eV": 0.96}, "shares_at_the_fermi_level_percent": {"Sc 3d": 84, "Sb 5p": 4, "Se 4p": 4, "Ge 4p": 2, "the rest": 6}, "states_at_the_fermi_level_per_eV_per_atom_of_its_element": {"Sc 3d": 0.59, "Ge 4s": 0.002, "Ge 4p": 0.067, "Sb 5s": 0.003, "Sb 5p": 0.09, "Se 4p": 0.051}}, "ground_state": {"method": "r²SCAN", "program": "our DFT code", "energy_above_hull_meV_per_atom": 33, "magnetic_order": "none"}, "notes_on_the_results": {"notes": ["Within 1.5 eV of the Fermi level the density of states, per eV and atom and averaged over about 0.1 eV, is highest (2.01) at the upper end of that range. Within 1.5 eV of the Fermi level it is lowest (0.13) at −0.85 eV."]}, "run_times": {"this_property": ["Our DFT code, r²SCAN single point with density of states (12 atoms, 405 k-points, 2,601-point k-mesh for the density of states): 1.7 min on 16 vCPUs (AMD EPYC)."]}}